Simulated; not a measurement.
{"formula": "RbKSiTe3", "space_group": "P-1", "property": "relaxed structure and formation energy", "method": {"name": "r²SCAN+rVV10", "program": "dft"}, "notes": ["A learned potential took the relaxation's first steps, and DFT finished it. No distortion of lower symmetry was looked for, except any that an order of spins or orbitals brings, so the crystal may be unstable against one.", "The values with spin–orbit coupling rest on a further run, with no atom moved. All the others leave it out.", "The hull is built from a list of measured and predicted phases of these elements, in the same method. Most of those were relaxed by a learned potential and then loosely by DFT, which in a few left the potential's cell as it was.", "A label such as Te1 counts that element's sites, in the structure's order.", "The formation energy is relative to bcc Rb, bcc K, diamond Si and trigonal Te.", "Our list of phases has no other structure of this formula, so none was compared.", "The gap in r²SCAN+rVV10 is typically 20 to 30% too narrow, by our tests."], "caution": "Some of these results are doubtful; see the notes after them.", "structure": {"cell": {"a": 7.339, "b": 7.914, "c": 9.207, "alpha": 74.74, "beta": 73.58, "gamma": 66.35}, "sites": [["Rb", "2i", 0.1439, 0.4629, 0.1841], ["K", "2i", 0.3852, 0.7948, 0.3928], ["Si", "2i", 0.1417, 0.9398, 0.8164], ["Te", "2i", 0.1424, 0.1801, 0.5831], ["Te", "2i", 0.2217, 0.0321, 0.0368], ["Te", "2i", 0.3404, 0.6122, 0.7827]], "relaxed_in": "r²SCAN+rVV10", "before_relaxation": {"source": "a calculated one from the Open Quantum Materials Database", "space_group": "P-1", "cell": {"a": 7.59, "b": 8.383, "c": 9.646, "alpha": 73.43, "beta": 67.3, "gamma": 63.22}, "sites": [["Rb", "2i", 0.1853, 0.4426, 0.18], ["K", "2i", 0.4079, 0.8012, 0.3848], ["Si", "2i", 0.1223, 0.9426, 0.8148], ["Te", "2i", 0.116, 0.1778, 0.5892], ["Te", "2i", 0.2496, 0.0033, 0.002], ["Te", "2i", 0.3086, 0.6207, 0.7704]]}}, "values": {"formation_energy_eV_per_atom": -0.783, "energy_above_hull_meV_per_atom": 14, "cohesive_energy_eV_per_atom": 3.13, "band_gap_eV": 1.51, "gap_is_direct": false, "least_direct_gap_eV": 1.59, "density_g_per_cm3": 3.84, "volume_Å3_per_atom": 38.58, "magnetic_order": "none", "formation_energy_with_spin_orbit_eV_per_atom": -0.778, "band_gap_with_spin_orbit_eV": 1.46, "least_direct_gap_with_spin_orbit_eV": 1.52, "dimensions_of_bonding": 3, "is_polar": false, "nearest_neighbours_Å": {"Si–Te": 2.47, "K–Te": 3.47, "Rb–Te": 3.59}, "neighbours": {"Rb": "7 Te at 3.59 to 4.18 Å [1 more Te at 4.57 Å]", "K": "6 Te at 3.47 to 3.74 Å [KTe₆ octahedron, angles 69 to 114°; 1 more Te at 4.44 Å]", "Si": "4 Te (2 at 2.47, 1 at 2.58 and 1 at 2.61 Å) [SiTe₄ tetrahedron, angles 93 to 117°]", "Te1": "1 Si at 2.47 Å, 3 K (1 at 3.50, 1 at 3.62 and 1 at 3.74 Å) and 2 Rb at 3.59 and 3.76 Å", "Te2": "2 Si at 2.58 and 2.61 Å (87° apart), 1 K at 3.59 Å and 2 Rb at 3.77 and 4.18 Å", "Te3": "1 Si at 2.47 Å, 2 K at 3.47 and 3.57 Å and 3 Rb (1 at 3.63, 1 at 3.68 and 1 at 3.75 Å)"}, "shortest_distances_of_other_pairs_Å": {"Si–Si": 3.58}, "lowest_mixture_of_other_formulas": [{"formula": "K3SiTe3", "space_group": "C2/m", "share_of_atoms": 0.389, "formation_energy_eV_per_atom": -0.974, "structure_is_from": "the Materials Project"}, {"formula": "Rb2Si2Te5", "space_group": "C2/c", "share_of_atoms": 0.3, "formation_energy_eV_per_atom": -0.585, "structure_is_by_analogy": true}, {"formula": "Rb2SiTe4", "space_group": "P2_1/c", "share_of_atoms": 0.233, "formation_energy_eV_per_atom": -0.715, "structure_is_by_analogy": true}, {"formula": "Rb3SiTe3", "space_group": "C2/m", "share_of_atoms": 0.078, "formation_energy_eV_per_atom": -0.982, "structure_is_by_analogy": true}], "energy_above_that_mixture_meV_per_atom": 14}, "notes_on_the_results": {"notes": ["The crystal's relaxation moved far from the starting structure.", "Through its 4 Te, Si shares an edge with 1 Si. That count leaves out Rb and K.", "No moments survive from a start with parallel spins.", "The band gap is indirect, from Γ to a point near k = (0.15, 0.53, 0). The least direct gap lies at a point near k = (0.07, 0.48, 0). Here k is in the reciprocal axes of the conventional cell."], "on_the_method": {"known_error": "On compounds with a large volume per atom in our tests, it missed measured formation enthalpies by 0.06 eV per atom and volumes by 1.7% on average. Its competing phases and elements may have used any of our builds. Put on one zero, their energies agreed within 0.13 meV per atom in nine of ten, but about one magnetic run in fifty ended in another state."}}, "run_times": {"relaxation_and_ground_state": ["The learned potential PET-MAD, first guess at the structure, which DFT may not use (12 atoms): 13 s on 4 vCPUs (Intel Xeon).", "r²SCAN+rVV10 single point (12 atoms, 3×3×3 k-mesh, spin-polarised): 7 s on 16 vCPUs (AMD EPYC).", "r²SCAN+rVV10 single point (12 atoms, 18 k-points): 13 s on 4 vCPUs (Intel Xeon).", "r²SCAN+rVV10 relaxation, 3 runs (12 atoms): from 17 s (48 k-points, 9 steps) to 23 s (100 k-points, 2 steps) on 16 vCPUs, summing to 57 s.", "r²SCAN+rVV10 single point with band energies, 3 runs (12 atoms, 3×3×3 k-mesh): from 9 s (bands at 82 k-points) to 14 s (bands at 60 k-points) on 16 vCPUs, summing to 34 s.", "r²SCAN+rVV10+SOC single point with band energies (12 atoms, 18 k-points, bands at 16 k-points): 23 s on 16 vCPUs (Intel Xeon).", "Together these used 34 vCPU-minutes."]}}